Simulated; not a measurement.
{"formula": "Ti3TaSn2", "space_group": "Cmmm", "property": "a calculation that gave no result", "of": {"calculation": "magnetocrystalline anisotropy", "settings": {"functional": "r2SCAN", "self-consistent": false}}, "method": {"name": "magnetocrystalline anisotropy, for the crystal as relaxed in r²SCAN", "program": "dft"}, "caution": "The crystal's structure or ground state is in some doubt; see the notes after the results.", "structure": {"cell": {"a": 4.396, "b": 13.384, "c": 3.731}, "sites": [["Ti", "2a", 0, 0, 0], ["Ti", "4i", 0, 0.3306, 0], ["Ta", "2c", 0.5, 0, 0.5], ["Sn", "4j", 0, 0.1564, 0.5]], "relaxed_in": "r²SCAN", "starting_structure": "a calculated one from the Alexandria database"}, "ground_state": {"method": "r²SCAN", "program": "dft", "energy_above_hull_meV_per_atom": 22, "magnetic_order": "ferromagnetic", "kind_of_order_is_decided_in_this_method": false}, "notes_on_the_results": {"notes": ["The anisotropy is not settled, since the spins' response to spin–orbit coupling could not be solved.", "The remaining notes are on the crystal's structure and ground state.", "Another structure of this formula, one built by analogy with a form of Ti₃NbAl₂, in space group P-3m1, lies 13 meV per atom below the crystal.", "The magnetic order is undecided, since the lowest states are too close to rank with confidence. DFT often gives a metal weak moments that the real one lacks, so this one's may not be real."]}, "run_times": {"this_calculation": ["r²SCAN single point with force-theorem magnetic anisotropy, stopped by an error (6 atoms, 450 k-points, spin-polarised): 36 s on 16 vCPUs (Intel Xeon)."]}}